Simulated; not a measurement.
{"formula": "CrMoF6", "space_group": "R-3", "property": "magnetic ordering temperature, exchange couplings and magnons", "method": {"name": "r²SCAN+U (U = 1 eV on Cr and 2.7 eV on Mo) fit to collinear orders' energies, with a classical Monte Carlo", "program": "The DFT code and UppASD 6.0.2", "known_error": "On oxides and fluorides with a U it was mostly too low, and came within a quarter of the measured ordering temperature for 7 of 9 in our first test but only 1 of 11 in a second, where it gave 0.1 to 2 times the measured one, and it was far too high for a ferromagnetic iodide."}, "notes": ["The couplings are from the energies of collinear orders, with the relaxed crystal held. 18 runs were made, in cells of up to 32 atoms. The k-meshes have 30 to 108 points.", "The Curie–Weiss temperature is much rougher than an ordering temperature, and can have the wrong sign where couplings compete.", "A coupling's neighbours are the number of such pairs that an atom of its first site has, on average.", "With the same couplings, quantum spins S would have mean-field and Curie–Weiss temperatures (S + 1)/S times as large as these classical ones.", "With a U the couplings and magnons may still be too strong. Classical spins order too low, which can hide that in the temperature.", "The remaining notes are on the crystal's structure and ground state.", "The gap in r²SCAN+U may be too narrow, but a U on Mo or W can also open a gap in a crystal that is really a metal.", "r²SCAN+U can choose the wrong magnetic order, or give one to a crystal that really has none."], "values": {"curie_temperature_K": 31, "mean_field_temperature_K": 41, "curie_weiss_temperature_K": -33, "model_keeps_the_order": true, "magnon_bandwidth_meV": 7.6, "mean_spins_with_what_they_induce_μB": {"Cr": 3.0, "Mo": 3.0}, "chief_couplings": [{"pair": "Cr–Mo", "distance_Å": 3.73, "neighbours": 6, "spins": "opposed", "J_meV": -1.6}, {"pair": "Cr–Mo", "distance_Å": 6.29, "neighbours": 6, "spins": "opposed", "J_meV": 0.01}, {"pair": "Cr–Cr", "distance_Å": 5.07, "neighbours": 6, "spins": "parallel", "J_meV": 0.06}, {"pair": "Cr–Cr", "distance_Å": 5.47, "neighbours": 6, "spins": "parallel", "J_meV": 0.03}, {"pair": "Cr–Cr", "distance_Å": 7.46, "neighbours": 6, "spins": "parallel", "J_meV": 0.1}, {"pair": "Mo–Mo", "distance_Å": 5.07, "neighbours": 6, "spins": "parallel", "J_meV": 0.1}, {"pair": "Mo–Mo", "distance_Å": 5.47, "neighbours": 6, "spins": "parallel", "J_meV": 0.04}, {"pair": "Mo–Mo", "distance_Å": 7.46, "neighbours": 6, "spins": "parallel", "J_meV": 0.01}]}, "structure": {"cell": {"a": 5.067, "c": 13.883}, "sites": [["Cr", "3a", 0, 0, 0], ["Mo", "3b", 0, 0, 0.5], ["F", "18f", 0.0156, 0.3725, 0.7467]], "relaxed_in": "r²SCAN+U (U = 1 eV on Cr and 2.7 eV on Mo)", "starting_structure": "a calculated one from the Materials Project"}, "ground_state": {"method": "r²SCAN+U", "program": "dft", "energy_above_hull_meV_per_atom": 0, "magnetic_order": "ferrimagnetic"}, "notes_on_the_results": {"notes": ["They are fitted to E = −Σ J e·e over pairs of unit vectors, so a positive J favours parallel spins. There are 9 couplings, out to 7.5 Å, which take in those of longer bonds. Of the couplings, 1 is too small to tell from none, and taken as none. The fit misses the energies by 0.01 meV per spin, where those energies span 9.6 meV per spin.", "All of one atom's couplings add up to: Cr +10.7, Mo +10.5 meV. In such a sum each counts as positive where it favours this order. In the model, parallel spins lie 9.6 meV per spin above this order, with the structure held.", "In the model this order is stable against every small turn, so no spiral, canting or other order lies lower.", "The magnons are from linear spin-wave theory without anisotropy, and long waves travel at 2.5 km/s.", "The remaining notes are on the crystal's structure and ground state.", "The crystal's relaxation began in space group P-1 with 8 atoms in the primitive cell, and ended within 0.03 Å of the higher symmetry of space group R-3."]}, "run_times": {"this_property": ["r²SCAN+U single point, 2 runs (8 atoms, 108 k-points, spin-polarised): 26 to 33 s each on 4 vCPUs (AMD EPYC).", "r²SCAN+U single point, 16 runs (spin-polarised): from 10 s (16 atoms, 54 k-points) to 33 s (32 atoms, 30 k-points) on 16 vCPUs (AMD EPYC), summing to 5.1 min.", "UppASD, classical Heisenberg Monte Carlo temperature scan with the model's ground state and spin waves (2 spins and 30 couplings per cell, supercells of some thousands of spins): 20 s on 16 vCPUs (AMD EPYC).", "Together these used 91 vCPU-minutes."]}}